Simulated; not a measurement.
{"formula": "Pd4Pt", "space_group": "I4/m", "property": "orbital make-up of the electronic states", "method": {"name": "r²SCAN, with Löwdin's projections of the states", "program": "our DFT code", "known_error": "In our tests on 61 crystals, our DFT code and VASP agreed within 0.05 eV on a centre and 1 point on a share nine times in ten, but another choice of orbitals often changes a share by 10 to 60% of itself, and typically moves a centre by 0.1 eV, or by 0.3 for an early metal's d and 0.7 for a metal's p."}, "notes": ["Our DFT code projects the states on free atoms' orbitals, made orthogonal by Löwdin's method, and our own script averages over energy, so counts and shares are approximate.", "A shell's centre is the mean energy of the middle 80% of its filled states, over all its element's atoms, and its marks are the means around their 10% and 90% points. Its count includes its share of the bonds, so a formally empty shell has one too.", "Energies are from the Fermi level, and states are counted down to −12 eV. A shell may have gaps between its marks, so its centre is a mean and needn't be a level. Weight in a distant band can pull a mark far out, and the centre too.", "Densities of states are of both spins, and are converged to about 5%, except beside narrow peaks and in dips. Those at the Fermi level are averaged over about 0.1 eV, so beside a steep edge they take in its tail.", "The rest of the states lies in shells that aren't named, such as most elements' outer s, or in no orbital, as between the atoms. Most metals' empty p shells aren't projected on, so their neighbours' counts and shares take in part of that weight.", "These states are calculated without spin–orbit coupling, which would split Pt 5d.", "The remaining notes are on the crystal's structure and ground state.", "The magnetic orders were compared without spin–orbit coupling, which is strong on Pt, and can change which is lowest.", "r²SCAN can give a metal moments that are too large, or that the real one lacks, and can choose the wrong order."], "caution": "The crystal's structure or ground state is in some doubt; see the notes after the results.", "values": {"filled_shells": {"Pd 4d": {"electrons_per_atom": 9.2, "centre_eV": -2.68, "lower_mark_eV": -4.9, "upper_mark_eV": -0.6}, "Pt 5d": {"electrons_per_atom": 8.9, "centre_eV": -3.04, "lower_mark_eV": -5.1, "upper_mark_eV": -0.5}}, "states_at_the_fermi_level_per_eV_per_atom": 1.29, "mean_states_per_eV_per_atom_in_ranges_from_the_fermi_level": {"−1.5 to 0 eV": 1.66, "−0.3 to 0 eV": 1.5, "0 to 0.3 eV": 1.12, "0 to 1.5 eV": 0.5}, "shares_at_the_fermi_level_percent": {"Pd 4d": 74, "Pt 5d": 20, "the rest": 6}, "states_at_the_fermi_level_per_eV_per_atom_of_its_element": {"Pd 4d": 1.19, "Pt 5d": 1.31}}, "structure": {"cell": {"a": 6.19, "c": 3.92}, "sites": [["Pd", "8h", 0.2009, 0.3997, 0], ["Pt", "2a", 0, 0, 0]], "relaxed_in": "r²SCAN", "starting_structure": "a calculated one from the Alexandria database"}, "ground_state": {"method": "r²SCAN", "program": "our DFT code", "energy_above_hull_meV_per_atom": 4, "magnetic_order": "ferromagnetic"}, "notes_on_the_results": {"notes": ["Within 1.5 eV of the Fermi level the density of states, per eV and atom and averaged over about 0.1 eV, is highest (2.03) at −0.40 eV. Within 1.5 eV of the Fermi level it is lowest (0.23) at +0.80 eV.", "The remaining notes are on the crystal's structure and ground state.", "Learned potentials relaxed some other structures of this formula and put them higher, and DFT didn't calculate them, so one may still be lower.", "Spin–orbit coupling takes the ground state's density of states at the Fermi level from 1.29 to 1.59 per eV per atom. So large a change may come from a sharp peak, and is then unreliable."]}, "run_times": {"this_property": ["Our DFT code, r²SCAN single point with density of states (5 atoms, 11×11×11 k-mesh, 20×20×20 k-mesh for the density of states, spin-polarised): 49 s on 16 vCPUs (AMD EPYC)."]}}